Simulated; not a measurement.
{"material": "amorphous SiO₂/largely crystalline HfO₂ with an oxide layer of 50% Ca and 50% La", "family": "dipole layers between amorphous silica and largely crystalline hafnia", "design": {"dopant": "Ca", "codopant": "La", "share": 50}, "added_cations_1e14_per_cm2": {"Ca": 3.63, "La": 3.63}, "method": "Learned potentials made this structure. NEP89 quenched the two films, and PET-MAD relaxed them, and then, with every mass set to 25 u, melted the middle of the stack at 5000 K, held it at 3200 K for 4.5 ps, cooled it to 1400 K in 9 ps and then to 100 K, and relaxed it. r²SCAN at 500 eV (PAW, Γ point, dipole correction) then relaxed it for up to 12 steps, towards 0.12 eV/Å. Atoms tagged 0 stayed where the potentials put them, and those tagged 2 moved as one body. The undoped stacks' and crystalline oxides' values were calculated beforehand in the DFT code, with the same PAW files. A threshold shift is the vacuum step of a blank, which is the same stack with a layer of HfO₂, less this stack's.", "check_against_measurements": "This method missed its check: for six elements, differences between mean shifts were 0.32 V off, where 0.25 was allowed and predicting no change gives 0.44. That supports a large change's direction, and not its size. The other quantities are unchecked. No measured shift was compared for Ca.", "limits": "There is no silicon channel, gate metal or fixed charge, and the layer was put at the interface by hand. The potentials have no explicit long-range electrostatics. PET-MAD's energies favour large dipoles more than r²SCAN's do, so it probably exaggerates differences between layers. The slab's free faces can set its gap. The melt's height is fixed by an assumed volume for each oxide, which the added thickness mostly repeats.", "note": "This is one small glass. Its step scatters from glass to glass by 0.6 to 1.2 V, depending on the layer, so only the mean of many is a prediction. A state's shares are as the DFT code divides it among the atoms, and another division would give other shares.", "zero_of_the_shifts": "The blank only adds HfO₂ to HfO₂, which should shift nothing, yet its vacuum step lies 0.26 ± 0.05 V from that of the stack with no layer, for an unknown cause. So the zero of these shifts is unsure by about that much, and those from the blank were mostly more negative than the measured ones.", "threshold_shift_of_all_cells_V": {"mean": -0.722, "standard_error": 0.076, "cells": 127, "mean_from_the_stack_with_no_layer": -0.454}, "r2SCAN": {"vacuum_step_hafnia_less_silica_eV": -1.025, "slab_gap_eV": 4.155, "highest_filled_state_shares": {"O": 0.96, "Si": 0.02, "Hf": 0.01, "La": 0.01, "Ca": 0.0}, "lowest_empty_state_shares": {"O": 0.42, "Si": 0.0, "Hf": 0.57, "La": 0.01, "Ca": 0.0}, "threshold_shift_V": -0.978, "largest_force_left_eV_per_angstrom": 0.111, "dopants": {"Ca": {"effective_coordination_number": 5.24, "oxygen_bond_angstrom": 2.38, "share_of_its_oxygens_on_Si": 0.25, "share_of_its_oxygens_on_Hf": 0.69}, "La": {"effective_coordination_number": 5.98, "oxygen_bond_angstrom": 2.472, "share_of_its_oxygens_on_Si": 0.32, "share_of_its_oxygens_on_Hf": 0.68}}, "Si_O_Si_bridges": 45, "oxygens_on_one_Si": 7, "O_O_bonds": 0}, "structure_from_the_learned_potentials": {"cell_angstrom": [10.5, 10.5, 30.0], "elements": "O O Si O Si Si Si O O O O Si O O O O O O O Si O Si O Si O Si Si O O Si O Si O O O O O Si O O Si O Si Si O O Si O O O O Si Si O O O Si O Si O O O O O O O O Si O Si Si O Hf O O Hf O Hf O O Hf O Hf O O O O O Hf Hf O O Hf O O O O Hf O O Hf O O O O O O O Hf Hf O O O O Hf O Hf O Hf Hf O O Hf Hf Hf O O Hf O O Hf O Hf O O O O Hf O Hf O O O O La O Ca O La O Ca O O La O La O O O Ca Ca O", "tags": "011100011011011010010101011011011011110001000101111110110001100010011101221111111222212112211211212112111122122121222221122211212222211122112121111111111111111111", "positions_angstrom": [[1.367, 3.552, 9.326], [1.39, 4.951, 11.72], [6.959, 4.726, 9.846], [3.162, 0.466, 15.564], [2.68, 0.043, 7.531], [1.785, 3.06, 7.83], [7.221, 2.867, 6.215], [3.174, 9.447, 13.472], [8.847, 8.791, 11.032], [1.906, 1.447, 7.763], [6.921, 10.195, 12.03], [3.707, 8.189, 12.587], [5.672, 4.278, 8.918], [5.748, 5.666, 13.881], [0.258, 6.232, 13.826], [3.459, 10.0, 8.877], [3.805, 1.551, 13.232], [0.466, 3.497, 6.905], [2.461, 7.602, 8.857], [2.866, 0.468, 14.004], [6.526, 1.433, 5.814], [6.091, 7.329, 14.306], [8.234, 2.994, 7.567], [7.904, 10.074, 10.736], [9.153, 5.465, 6.837], [1.163, 6.354, 12.484], [7.446, 2.662, 13.874], [6.089, 9.77, 7.048], [8.708, 0.976, 10.67], [7.315, 10.282, 13.616], [8.081, 5.749, 9.156], [10.451, 8.691, 11.043], [10.214, 3.087, 11.065], [5.876, 3.805, 6.428], [1.246, 0.836, 13.755], [0.445, 7.184, 11.285], [2.638, 6.965, 12.92], [1.204, 3.582, 10.896], [10.291, 7.312, 8.15], [7.688, 7.738, 7.625], [4.943, 3.433, 7.739], [8.971, 10.375, 13.739], [8.811, 6.591, 7.958], [9.366, 3.856, 6.685], [3.839, 0.305, 6.383], [5.219, 7.815, 12.945], [5.399, 0.698, 6.78], [2.284, 2.583, 11.524], [4.64, 3.494, 16.548], [4.113, 4.231, 12.448], [0.323, 9.296, 15.091], [8.768, 2.49, 11.22], [5.653, 4.747, 12.559], [5.242, 8.067, 8.838], [6.26, 5.385, 11.189], [7.712, 3.411, 10.435], [3.756, 8.474, 9.409], [8.5, 3.417, 5.295], [6.584, 8.789, 8.215], [3.677, 8.479, 11.005], [8.71, 2.497, 12.866], [1.533, 9.385, 7.235], [3.312, 3.668, 7.528], [7.314, 9.8, 9.264], [6.374, 3.363, 12.931], [0.505, 9.265, 9.627], [5.182, 1.82, 7.97], [0.101, 10.167, 13.726], [6.824, 1.2, 14.284], [3.124, 2.981, 12.848], [1.046, 8.33, 8.413], [0.491, 9.473, 12.329], [8.443, 9.606, 23.17], [4.945, 0.541, 24.697], [5.013, 7.407, 15.603], [1.635, 0.143, 19.535], [1.757, 4.473, 16.463], [6.865, 3.118, 20.484], [8.524, 9.498, 21.116], [8.404, 4.338, 21.055], [10.222, 3.448, 20.512], [10.19, 5.473, 22.889], [1.439, 4.354, 23.174], [3.193, 0.218, 22.886], [3.191, 5.465, 22.879], [8.244, 0.438, 17.523], [10.193, 0.223, 22.878], [10.425, 4.595, 18.93], [1.497, 5.651, 18.035], [6.693, 6.941, 24.271], [1.441, 0.54, 24.699], [6.536, 6.827, 18.556], [4.936, 10.417, 19.345], [1.438, 2.982, 24.648], [3.455, 1.317, 19.552], [9.12, 8.465, 16.875], [4.938, 2.983, 24.652], [10.13, 10.358, 16.866], [3.191, 2.939, 22.692], [1.158, 7.222, 16.677], [8.243, 0.226, 19.539], [8.44, 5.793, 24.705], [4.908, 9.228, 21.011], [10.434, 1.685, 16.182], [1.18, 7.006, 19.969], [1.482, 4.278, 21.153], [10.192, 8.196, 22.692], [6.692, 8.194, 22.688], [6.587, 7.679, 20.445], [10.193, 6.943, 24.276], [4.942, 5.792, 24.694], [4.941, 3.8, 20.869], [10.193, 2.947, 22.691], [3.227, 6.756, 18.396], [3.193, 6.938, 24.267], [3.192, 8.191, 22.683], [10.194, 1.69, 24.272], [6.694, 0.222, 22.88], [6.693, 1.688, 24.276], [3.006, 3.101, 20.491], [8.759, 2.006, 20.2], [8.443, 0.54, 24.698], [1.442, 9.605, 23.17], [3.192, 1.688, 24.276], [10.134, 8.161, 20.592], [6.752, 9.298, 19.234], [8.442, 8.235, 24.644], [3.142, 7.696, 20.366], [4.941, 8.233, 24.641], [8.444, 2.982, 24.646], [4.942, 4.35, 23.173], [6.693, 5.469, 22.882], [8.442, 4.357, 23.176], [3.192, 9.247, 19.056], [2.845, 4.105, 18.844], [8.569, 7.02, 20.262], [1.444, 8.233, 24.642], [4.944, 9.604, 23.17], [6.362, 1.314, 19.696], [9.815, 7.147, 15.517], [1.444, 5.792, 24.7], [1.467, 9.354, 21.068], [6.687, 2.943, 22.695], [7.879, 3.321, 15.251], [3.008, 8.756, 16.602], [1.096, 1.952, 20.14], [8.406, 5.52, 18.425], [1.526, 0.045, 17.562], [10.461, 3.681, 15.091], [10.151, 9.84, 19.141], [3.698, 5.048, 15.148], [5.154, 10.36, 17.383], [7.682, 7.085, 14.836], [6.386, 2.21, 16.848], [6.841, 3.841, 18.644], [6.813, 8.587, 16.919], [9.559, 5.479, 16.431], [2.297, 3.506, 14.121], [6.564, 9.19, 14.494], [2.627, 2.348, 16.868], [4.896, 5.215, 18.652], [4.834, 6.656, 20.608]]}, "structure_after_r2SCAN": {"cell_angstrom": [10.5, 10.5, 30.0], "elements": "O O Si O Si Si Si O O O O Si O O O O O O O Si O Si O Si O Si Si O O Si O Si O O O O O Si O O Si O Si Si O O Si O O O O Si Si O O O Si O Si O O O O O O O O Si O Si Si O Hf O O Hf O Hf O O Hf O Hf O O O O O Hf Hf O O Hf O O O O Hf O O Hf O O O O O O O Hf Hf O O O O Hf O Hf O Hf Hf O O Hf Hf Hf O O Hf O O Hf O Hf O O O O Hf O Hf O O O O La O Ca O La O Ca O O La O La O O O Ca Ca O", "tags": "011100011011011010010101011011011011110001000101111110110001100010011101221111111222212112211211212112111122122121222221122211212222211122112121111111111111111111", "positions_angstrom": [[1.367, 3.552, 9.326], [1.457, 4.922, 11.703], [6.979, 4.701, 9.844], [3.207, 0.414, 15.544], [2.68, 0.043, 7.531], [1.785, 3.06, 7.83], [7.221, 2.867, 6.215], [3.247, 9.388, 13.474], [8.867, 8.767, 11.014], [1.906, 1.447, 7.763], [6.972, 10.194, 12.02], [3.754, 8.137, 12.573], [5.672, 4.278, 8.918], [5.799, 5.596, 13.884], [0.285, 6.196, 13.778], [3.459, 10.0, 8.877], [3.845, 1.492, 13.196], [0.466, 3.497, 6.905], [2.461, 7.602, 8.857], [2.921, 0.41, 13.986], [6.526, 1.433, 5.814], [6.146, 7.261, 14.295], [8.234, 2.994, 7.567], [7.938, 10.063, 10.721], [9.153, 5.465, 6.837], [1.194, 6.325, 12.445], [7.483, 2.584, 13.864], [6.089, 9.77, 7.048], [8.771, 0.949, 10.623], [7.372, 10.212, 13.606], [8.081, 5.749, 9.156], [10.47, 8.648, 11.035], [10.24, 3.094, 11.087], [5.876, 3.805, 6.428], [1.301, 0.763, 13.722], [0.452, 7.13, 11.236], [2.659, 6.942, 12.877], [1.237, 3.556, 10.898], [10.291, 7.312, 8.15], [7.688, 7.738, 7.625], [4.943, 3.433, 7.739], [9.025, 10.294, 13.732], [8.811, 6.591, 7.958], [9.366, 3.856, 6.685], [3.839, 0.305, 6.383], [5.256, 7.724, 12.926], [5.399, 0.698, 6.78], [2.315, 2.537, 11.496], [4.713, 3.384, 16.558], [4.159, 4.171, 12.421], [0.396, 9.218, 15.078], [8.804, 2.46, 11.191], [5.695, 4.681, 12.564], [5.242, 8.067, 8.838], [6.309, 5.336, 11.204], [7.75, 3.378, 10.392], [3.756, 8.474, 9.409], [8.5, 3.417, 5.295], [6.584, 8.789, 8.215], [3.71, 8.479, 11.0], [8.723, 2.415, 12.833], [1.533, 9.385, 7.235], [3.312, 3.668, 7.528], [7.314, 9.8, 9.264], [6.399, 3.29, 12.94], [0.505, 9.265, 9.627], [5.182, 1.82, 7.97], [0.156, 10.097, 13.726], [6.876, 1.12, 14.284], [3.165, 2.926, 12.821], [1.046, 8.33, 8.413], [0.532, 9.39, 12.332], [8.514, 9.444, 23.158], [5.016, 0.379, 24.685], [5.066, 7.332, 15.595], [1.716, 0.025, 19.528], [1.828, 4.356, 16.467], [6.941, 2.983, 20.474], [8.587, 9.358, 21.107], [8.478, 4.203, 21.045], [10.295, 3.315, 20.498], [10.261, 5.312, 22.876], [1.509, 4.192, 23.162], [3.264, 0.056, 22.873], [3.262, 5.303, 22.867], [8.31, 0.33, 17.524], [10.264, 0.061, 22.865], [10.501, 4.461, 18.911], [1.577, 5.549, 18.037], [6.764, 6.779, 24.258], [1.512, 0.378, 24.686], [6.62, 6.721, 18.547], [5.005, 10.293, 19.33], [1.509, 2.82, 24.636], [3.537, 1.195, 19.57], [9.187, 8.372, 16.857], [5.008, 2.821, 24.64], [10.197, 10.263, 16.86], [3.261, 2.777, 22.68], [1.234, 7.116, 16.648], [8.312, 0.1, 19.532], [8.511, 5.631, 24.692], [4.965, 9.092, 20.995], [10.46, 1.574, 16.131], [1.252, 6.886, 19.955], [1.548, 4.145, 21.145], [10.262, 8.034, 22.679], [6.762, 8.033, 22.675], [6.665, 7.564, 20.44], [10.263, 6.782, 24.264], [5.013, 5.63, 24.681], [5.014, 3.665, 20.865], [10.264, 2.785, 22.678], [3.301, 6.652, 18.372], [3.264, 6.776, 24.254], [3.263, 8.029, 22.671], [10.264, 1.528, 24.26], [6.764, 0.06, 22.868], [6.764, 1.526, 24.263], [3.076, 2.984, 20.479], [8.825, 1.873, 20.196], [8.514, 0.378, 24.686], [1.513, 9.443, 23.157], [3.263, 1.526, 24.264], [10.211, 8.04, 20.578], [6.816, 9.184, 19.238], [8.512, 8.073, 24.631], [3.219, 7.584, 20.357], [5.012, 8.071, 24.629], [8.515, 2.82, 24.633], [5.012, 4.188, 23.161], [6.764, 5.308, 22.87], [8.513, 4.195, 23.163], [3.257, 9.134, 19.034], [2.923, 4.005, 18.846], [8.65, 6.903, 20.247], [1.515, 8.072, 24.63], [5.014, 9.442, 23.157], [6.431, 1.201, 19.648], [9.88, 7.059, 15.5], [1.515, 5.63, 24.687], [1.547, 9.221, 21.056], [6.758, 2.781, 22.682], [7.937, 3.243, 15.234], [3.079, 8.682, 16.577], [1.172, 1.831, 20.119], [8.484, 5.402, 18.423], [1.586, -0.02, 17.558], [10.521, 3.592, 15.095], [10.226, 9.72, 19.137], [3.77, 4.94, 15.182], [5.208, 10.223, 17.371], [7.739, 6.999, 14.827], [6.48, 2.117, 16.869], [6.923, 3.737, 18.646], [6.881, 8.476, 16.92], [9.634, 5.395, 16.412], [2.343, 3.448, 14.096], [6.628, 9.091, 14.449], [2.709, 2.251, 16.897], [4.981, 5.112, 18.643], [4.91, 6.539, 20.591]]}, "run_times": ["melt and quench of 2 cells with the learned potential PET-MAD, 64 runs (162 atoms): 2,109 to 5,651 s each on 4 vCPUs (AMD EPYC, Intel Xeon).", "r²SCAN relaxation, 128 runs (162 atoms): 99 to 1,797 s each on 16 vCPUs (AMD EPYC, Intel Xeon).", "HSE06 single point, 4 runs (162 atoms): 420 to 709 s each on 16 vCPUs (AMD EPYC)."]}